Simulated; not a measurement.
{"formula": "MgCuAu6", "space_group": "P4/mmm", "property": "relaxed structure and formation energy", "method": {"name": "r²SCAN", "program": "dft", "known_error": "On alloys and other crystals with few anions or none in our tests, it missed measured formation enthalpies by 0.05 eV per atom and volumes by 1.5% on average. Its competing phases and elements may have used any of our builds. Put on one zero, their energies agreed within 0.13 meV per atom in nine of ten, but about one magnetic run in fifty ended in another state."}, "notes": ["A learned potential took the relaxation's first steps, and DFT finished it. No distortion of lower symmetry was looked for, except any that an order of spins or orbitals brings, so the crystal may be unstable against one.", "The values with spin–orbit coupling rest on a further run, with no atom moved. All the others leave it out.", "The hull is built from a list of measured and predicted phases of these elements, in the same method. Most of those were relaxed by a learned potential and then loosely by DFT, which in a few left the potential's cell as it was.", "In our tests the cohesive energies of 22 transition metals missed by 0.4 eV per atom on average, and a compound carries its elements' errors in proportion.", "The states at the Fermi level are averaged over about 0.1 eV.", "A label such as Au1 counts that element's sites, in the structure's order.", "The formation energy is relative to hcp Mg, fcc Cu and fcc Au."], "structure": {"cell": {"a": 5.755, "c": 4.029}, "sites": [["Mg", "1a", 0, 0, 0], ["Cu", "1c", 0.5, 0.5, 0], ["Au", "2f", 0, 0.5, 0], ["Au", "4k", 0.2527, 0.2527, 0.5]], "relaxed_in": "r²SCAN", "before_relaxation": {"source": "a calculated one from the Alexandria database", "space_group": "P4/mmm", "cell": {"a": 5.935, "c": 3.938}, "sites": [["Mg", "1a", 0, 0, 0], ["Cu", "1c", 0.5, 0.5, 0], ["Au", "2f", 0, 0.5, 0], ["Au", "4k", 0.2537, 0.2537, 0.5]]}}, "values": {"formation_energy_eV_per_atom": -0.207, "energy_above_hull_meV_per_atom": 19, "cohesive_energy_eV_per_atom": 3.47, "band_gap_eV": 0.0, "states_at_fermi_level_per_eV_per_atom": 0.3, "unenhanced_sommerfeld_coefficient_mJ_per_K2_per_mol_of_atoms": 0.7, "density_g_per_cm3": 15.8, "volume_Å3_per_atom": 16.68, "magnetic_order": "none", "formation_energy_with_spin_orbit_eV_per_atom": -0.216, "band_gap_with_spin_orbit_eV": 0.0, "states_at_fermi_level_with_spin_orbit_per_eV_per_atom": 0.31, "dimensions_of_bonding": 3, "is_polar": false, "nearest_neighbours_Å": {"Au–Au": 2.85, "Cu–Au": 2.85, "Mg–Au": 2.88}, "neighbours": {"Mg": "12 Au at 2.88 Å [cuboctahedron]", "Cu": "12 Au (8 at 2.85 and 4 at 2.88 Å) [cuboctahedron]", "Au1": "8 Au at 2.86 Å, 2 Mg at 2.88 Å and 2 Cu at 2.88 Å [cuboctahedron]", "Au2": "8 Au (2 at 2.85, 4 at 2.86 and 2 at 2.91 Å), 2 Cu at 2.85 Å and 2 Mg at 2.88 Å [cuboctahedron]"}, "lowest_mixture_of_other_formulas": [{"formula": "Mg2Au9", "space_group": "C2/m", "share_of_atoms": 0.393, "formation_energy_eV_per_atom": -0.304, "structure_is_by_analogy": true}, {"formula": "CuAu2", "space_group": "I4/mmm", "share_of_atoms": 0.375, "formation_energy_eV_per_atom": -0.046, "structure_is_from": "Alexandria"}, {"formula": "Mg3Au10", "space_group": "P6_3/m", "share_of_atoms": 0.232, "formation_energy_eV_per_atom": -0.382, "structure_is_by_analogy": true}], "energy_above_that_mixture_meV_per_atom": 19}, "notes_on_the_results": {"notes": ["No lower state came from starting with parallel spins."]}, "run_times": {"relaxation_and_ground_state": ["The learned potential PET-MAD, first guess at the structure, which DFT may not use (8 atoms): 11 s on 4 vCPUs (AMD EPYC).", "r²SCAN single point, 5 runs (8 atoms): from 7 s (216 k-points, light settings) to 16 s (648 k-points) on 4 vCPUs (AMD EPYC), summing to 54 s.", "r²SCAN relaxation (8 atoms, 300 k-points, 5 steps): 16 s on 4 vCPUs (AMD EPYC).", "r²SCAN relaxation (8 atoms, 648 k-points, 4 steps): 9 s on 16 vCPUs (AMD EPYC).", "r²SCAN single point with band energies (8 atoms, 320 k-points, bands at 176 k-points): 16 s on 4 vCPUs (AMD EPYC).", "r²SCAN single point with density of states (8 atoms, 175 k-points, 1,400-point k-mesh for the density of states): 8 s on 4 vCPUs (AMD EPYC).", "r²SCAN+SOC single point with density of states (8 atoms, 175 k-points, 1,400-point k-mesh for the density of states): 18 s on 16 vCPUs (AMD EPYC).", "Together these used 14 vCPU-minutes."]}}